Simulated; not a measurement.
{"material": "amorphous Si₆₉Y₂₂Al₉ oxide", "family": "silicate glasses and oxynitrides", "design": {"base": "Si", "second": "Al", "second_percent": 9, "third": "Y", "third_percent": 22, "fourth": null, "fourth_percent": 0, "nitrogen": 0}, "nominal_atomic_percent": {"Al": 3.16, "O": 64.85, "Si": 24.25, "Y": 7.73}, "method": "The learned potential PET-MAD-S 1.6 cooled 6 melts of about 99 atoms (starting temperature 3900 to 4400 K) at 85 to 97 K/ps, with its pressure corrected to DFT's, to 45% of their starting temperature, and then to 300 K in a few ps. r²SCAN+rVV10 then relaxed each glass's atoms and volume at 0 K. Springs kept the hot anions from pairing. So fast a quench leaves more disorder than a real glass has, and the composition may really crystallise or unmix. VASP then calculated the cells in r²SCAN+rVV10 at one k-point, without spin. A cell counts as relaxed if no force is over 0.15 eV/Å. A learned potential proposes how the ions follow a strain or a field, and directions in which it slides are pinned. That can leave one cell's modulus a fifth too high. The moduli are Voigt's averages, an upper bound. Neighbours are counted within 1.32 times the cation's usual distance to its three nearest anions, and their means are over the cations. The mean bond length averages each kind of bond's median. The formation energy is from the elements' crystals and molecules, whose runs had their own cutoff and k-meshes, with no correction. The electrons' responses are plain r²SCAN's. The spectrum is of independent electrons on a finer mesh, with the empty bands raised by HSE06's shift. Tauc's line is fitted where α is 30,000 to 200,000 per cm, and no gap is given where it ends well below the cells' lowest transitions. The index is at 633 nm, from ε∞ in a finite field, with that spectrum's dispersion.", "check_against_measurements": {"summary": "Against measurements on dense films and bulk glasses of oxides and oxynitrides, this method's mean error, and its root-mean-square error in a change, were: density 1% low and 5% (45 cases); Young's modulus 18% low and 21% (29 cases); index 1% high and 3% (34 cases); dielectric constant κ 3% low and 37% (76 cases); Tauc gap 13% low and 23% (31 cases, and 1 with no value). Over amorphous materials of all sorts, they were 1% high and 2% for 50 bond lengths, and 1% high and 13% for 53 coordination numbers. No formation energy or thermal conductivity was compared.", "properties": {"density": {"bar": "met", "least_change_taken_as_resolved": "12%"}, "Young's modulus": {"bar": "missed, with an error in a change of 21% (23% among films), against a bar of 11% and 64% for predicting no change", "least_change_taken_as_resolved": "26%"}, "refractive index": {"bar": "missed, with an error in a change of 4.1% among films, against a bar of 3.5% and 19% for predicting no change", "least_change_taken_as_resolved": "7%"}, "dielectric constant κ": {"bar": "missed, with an error in a change of 37% (45% among films), against a bar of 15% and 90% for predicting no change", "least_change_taken_as_resolved": "45%"}, "Tauc gap": {"bar": "missed, with an error in a change of 23%, against a bar of 9% and 39% for predicting no change", "least_change_taken_as_resolved": "26%"}, "mean bond length": {"bar": "missed, with an error in a change of 2.7% among films, against a bar of 2% and 22% for predicting no change", "least_change_taken_as_resolved": "4%"}, "mean coordination number": {"bar": "missed, with an error in a change of 13% (15% among films), against a bar of 10% and 69% for predicting no change", "least_change_taken_as_resolved": "17%"}}}, "density_g_per_cm3": {"mean": 3.035, "standard_error": 0.053, "cells": 6}, "youngs_modulus_gpa": {"mean": 81.334, "standard_error": 3.253, "cells": 6}, "refractive_index": {"mean": 1.626, "standard_error": 0.009, "cells": 4}, "static_dielectric_constant": {"mean": 6.993, "standard_error": 0.087, "cells": 4}, "tauc_gap_ev": {"mean": 6.49, "standard_error": 0.1, "cells": 4}, "mean_coordination": {"mean": 4.548, "standard_error": 0.049, "cells": 6}, "mean_bond_length_angstrom": {"mean": 1.855, "standard_error": 0.009, "cells": 6}, "formation_energy_ev_per_atom": {"mean": -3.159, "standard_error": 0.006, "cells": 6}, "reuss_lower_bound_on_youngs_modulus_gpa": 73.175, "neighbours": {"Al": {"O": {"number": 4.211, "median_distance_angstrom": 1.772}}, "O": {"Al": {"number": 0.208, "median_distance_angstrom": 1.772}, "Si": {"number": 1.508, "median_distance_angstrom": 1.626}, "Y": {"number": 0.747, "median_distance_angstrom": 2.339}}, "Si": {"O": {"number": 4.021, "median_distance_angstrom": 1.626}}, "Y": {"O": {"number": 6.378, "median_distance_angstrom": 2.339}}}, "spectrum": {"note": "Near and below the gap it includes the defect states that so fast a quench leaves.", "photon_energy_ev": [5.5, 6.0, 6.5, 7.0, 7.5, 8.0, 8.5, 9.0, 9.5], "epsilon_2": [0.001, 0.007, 0.032, 0.123, 0.327, 0.654, 1.203, 1.561, 1.863]}, "notes_on_the_results": {"remarks": ["HSE06's highest filled and lowest empty levels at Γ, which may be a defect's, lie 5.89, 5.54, 6.11, 5.41 eV apart in the cells. It puts the six levels on each side of the gap 1.19 eV further apart, on average, than r²SCAN does.", "Tauc's line is fitted to the cells' mean r²SCAN spectrum of independent electrons, raised by that much, where α is 30,000 to 200,000 cm⁻¹. α first reaches 10,000 cm⁻¹ at 6.70 eV and 100,000 cm⁻¹ at 7.80 eV.", "The cells' own indices are 1.612, 1.649, 1.629, 1.613, and those cells' mean density is 3.106 g/cm³."]}, "run_times": ["melt and quench on the learned potential PET-MAD-S 1.6 (with VASP's single points, to correct its pressure), 6 runs (97 to 102 atoms): 4,576 to 4,898 s each on 4 vCPUs (Intel Xeon).", "r²SCAN+rVV10 relaxation in VASP, 6 runs (97 to 102 atoms): 256 to 807 s each on 16 vCPUs (AMD EPYC, Intel Xeon).", "r²SCAN response to a field in VASP, 4 runs (97 to 102 atoms): 977 to 2,430 s each on 16 vCPUs (AMD EPYC, Intel Xeon).", "r²SCAN+rVV10 force constants in VASP, 4 runs (97 to 102 atoms): 687 to 1,149 s each on 16 vCPUs (AMD EPYC).", "r²SCAN+rVV10 elastic constants in VASP, 6 runs (97 to 102 atoms): 641 to 1,449 s each on 16 vCPUs (AMD EPYC, Intel Xeon).", "HSE06 levels in VASP, 4 runs (97 to 102 atoms): 125 to 501 s each on 16 vCPUs (AMD EPYC, Intel Xeon).", "r²SCAN optical spectrum in VASP, 4 runs (97 to 102 atoms): 459 to 740 s each on 16 vCPUs (AMD EPYC)."]}